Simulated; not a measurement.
{"formula": "FeP4O11", "space_group": "P-1", "property": "electric field gradients and quadrupole couplings", "method": {"name": "r²SCAN+U (U = 2.5 eV on Fe)", "program": "dft", "known_error": "In our tests on 74 crystals, none a known magnet or with a U, 83 quadrupole couplings lay typically 10% from the measured ones, but small ones can be far off, and in four salts with nearly degenerate d orbitals Fe's Mössbauer splittings were mostly 1.6 to 3 times too large."}, "notes": ["The gradients are for atoms at rest. Vzz is the tensor's principal value of largest size. A coupling is the size of eQVzz/h, for the isotope's tabulated quadrupole moment Q (Stone, IAEA, INDC(NDS)-0833, 2021). A site's number counts its element's sites in the structure's order.", "The gradients are those of the magnetic state, whose order, uneven filling of the orbitals or slight distortion can give a site a gradient or an asymmetry that the structure's symmetry forbids. Where it makes a site's atoms differ, the largest is given. An NQR line leaves out the hyperfine field of that order, which would split it.", "The remaining notes are on the crystal's structure and ground state.", "In our tests on oxides, the gap in r²SCAN with a U missed measured ones by 0.5 eV on average, and was about as often too wide as too narrow.", "r²SCAN+U can choose the wrong magnetic order, or give one to a crystal that really has none."], "caution": "The crystal's structure or ground state is in some doubt; see the notes after the results.", "values": {"sites": {"Fe1": {"Vzz_1e21_V_per_m2": 17.1, "asymmetry": 0.37}, "Fe2": {"Vzz_1e21_V_per_m2": 16.2, "asymmetry": 0.23}, "P1": {"Vzz_1e21_V_per_m2": -9.85, "asymmetry": 0.39}, "P2": {"Vzz_1e21_V_per_m2": -6.56, "asymmetry": 0.36}, "P3": {"Vzz_1e21_V_per_m2": -9.89, "asymmetry": 0.42}, "P4": {"Vzz_1e21_V_per_m2": -6.57, "asymmetry": 0.43}, "P5": {"Vzz_1e21_V_per_m2": -6.79, "asymmetry": 0.26}, "P6": {"Vzz_1e21_V_per_m2": -9.68, "asymmetry": 0.42}, "P7": {"Vzz_1e21_V_per_m2": -6.85, "asymmetry": 0.37}, "P8": {"Vzz_1e21_V_per_m2": -9.36, "asymmetry": 0.48}, "O1": {"Vzz_1e21_V_per_m2": 8.87, "asymmetry": 0.11, "Vzz_axis": "towards a neighbouring P", "isotope": "17O", "quadrupole_coupling_size_MHz": 5.49, "highest_NQR_line_MHz": 1.64}, "O2": {"Vzz_1e21_V_per_m2": 8.86, "asymmetry": 0.06, "Vzz_axis": "towards a neighbouring P", "isotope": "17O", "quadrupole_coupling_size_MHz": 5.48, "highest_NQR_line_MHz": 1.64}, "O3": {"Vzz_1e21_V_per_m2": 8.99, "asymmetry": 0.12, "Vzz_axis": "towards a neighbouring P", "isotope": "17O", "quadrupole_coupling_size_MHz": 5.57, "highest_NQR_line_MHz": 1.66}, "O4": {"Vzz_1e21_V_per_m2": 13.6, "asymmetry": 0.43, "Vzz_axis": "at 22° to its shortest bond (to P)", "isotope": "17O", "quadrupole_coupling_size_MHz": 8.43, "highest_NQR_line_MHz": 2.45}, "O5": {"Vzz_1e21_V_per_m2": 13.7, "asymmetry": 0.41, "Vzz_axis": "at 23° to its shortest bond (to P)", "isotope": "17O", "quadrupole_coupling_size_MHz": 8.46, "highest_NQR_line_MHz": 2.46}, "O6": {"Vzz_1e21_V_per_m2": 14.5, "asymmetry": 0.28, "Vzz_axis": "at 18° to its shortest bond (to P)", "isotope": "17O", "quadrupole_coupling_size_MHz": 8.97, "highest_NQR_line_MHz": 2.65}, "O7": {"Vzz_1e21_V_per_m2": 14.9, "asymmetry": 0.26, "Vzz_axis": "at 17° to its shortest bond (to P)", "isotope": "17O", "quadrupole_coupling_size_MHz": 9.24, "highest_NQR_line_MHz": 2.73}, "O8": {"Vzz_1e21_V_per_m2": 8.63, "asymmetry": 0.09, "Vzz_axis": "towards a neighbouring P", "isotope": "17O", "quadrupole_coupling_size_MHz": 5.34, "highest_NQR_line_MHz": 1.6}, "O9": {"Vzz_1e21_V_per_m2": 8.76, "asymmetry": 0.05, "Vzz_axis": "towards a neighbouring P", "isotope": "17O", "quadrupole_coupling_size_MHz": 5.42, "highest_NQR_line_MHz": 1.63}, "O10": {"Vzz_1e21_V_per_m2": 9.12, "asymmetry": 0.09, "Vzz_axis": "towards a neighbouring P", "isotope": "17O", "quadrupole_coupling_size_MHz": 5.64, "highest_NQR_line_MHz": 1.69}, "O11": {"Vzz_1e21_V_per_m2": 8.35, "asymmetry": 0.18, "Vzz_axis": "towards a neighbouring P", "isotope": "17O", "quadrupole_coupling_size_MHz": 5.17, "highest_NQR_line_MHz": 1.54}, "O12": {"Vzz_1e21_V_per_m2": 14.8, "asymmetry": 0.26, "Vzz_axis": "at 18° to its shortest bond (to P)", "isotope": "17O", "quadrupole_coupling_size_MHz": 9.15, "highest_NQR_line_MHz": 2.71}, "O13": {"Vzz_1e21_V_per_m2": 15.0, "asymmetry": 0.23, "Vzz_axis": "at 18° to its shortest bond (to P)", "isotope": "17O", "quadrupole_coupling_size_MHz": 9.31, "highest_NQR_line_MHz": 2.76}, "O14": {"Vzz_1e21_V_per_m2": 8.57, "asymmetry": 0.09, "Vzz_axis": "towards a neighbouring P", "isotope": "17O", "quadrupole_coupling_size_MHz": 5.3, "highest_NQR_line_MHz": 1.59}, "O15": {"Vzz_1e21_V_per_m2": 9.15, "asymmetry": 0.08, "Vzz_axis": "towards a neighbouring P", "isotope": "17O", "quadrupole_coupling_size_MHz": 5.67, "highest_NQR_line_MHz": 1.7}, "O16": {"Vzz_1e21_V_per_m2": 14.0, "asymmetry": 0.38, "Vzz_axis": "at 21° to its shortest bond (to P)", "isotope": "17O", "quadrupole_coupling_size_MHz": 8.64, "highest_NQR_line_MHz": 2.52}, "O17": {"Vzz_1e21_V_per_m2": 8.76, "asymmetry": 0.11, "Vzz_axis": "towards a neighbouring P", "isotope": "17O", "quadrupole_coupling_size_MHz": 5.42, "highest_NQR_line_MHz": 1.62}, "O18": {"Vzz_1e21_V_per_m2": 8.75, "asymmetry": 0.18, "Vzz_axis": "towards a neighbouring P", "isotope": "17O", "quadrupole_coupling_size_MHz": 5.41, "highest_NQR_line_MHz": 1.61}, "O19": {"Vzz_1e21_V_per_m2": 14.1, "asymmetry": 0.28, "Vzz_axis": "at 20° to its shortest bond (to P)", "isotope": "17O", "quadrupole_coupling_size_MHz": 8.76, "highest_NQR_line_MHz": 2.59}, "O20": {"Vzz_1e21_V_per_m2": 14.6, "asymmetry": 0.25, "Vzz_axis": "at 17° to its shortest bond (to P)", "isotope": "17O", "quadrupole_coupling_size_MHz": 9.02, "highest_NQR_line_MHz": 2.67}, "O21": {"Vzz_1e21_V_per_m2": 14.6, "asymmetry": 0.34, "Vzz_axis": "at 18° to its shortest bond (to P)", "isotope": "17O", "quadrupole_coupling_size_MHz": 9.02, "highest_NQR_line_MHz": 2.65}, "O22": {"Vzz_1e21_V_per_m2": 7.95, "asymmetry": 0.35, "Vzz_axis": "towards a neighbouring P", "isotope": "17O", "quadrupole_coupling_size_MHz": 4.92, "highest_NQR_line_MHz": 1.44}}}, "structure": {"cell": {"a": 9.208, "b": 9.269, "c": 10.697, "alpha": 108.88, "beta": 107.73, "gamma": 91.01}, "sites": [["Fe", "2i", 0.2272, 0.2689, 0.0017], ["Fe", "2i", 0.2561, 0.7814, 0.5197], ["P", "2i", 0.09, 0.4466, 0.2527], ["P", "2i", 0.098, 0.2272, 0.4099], ["P", "2i", 0.0976, 0.904, 0.2595], ["P", "2i", 0.2369, 0.5759, 0.8855], ["P", "2i", 0.2641, 0.9126, 0.0569], ["P", "2i", 0.4148, 0.1122, 0.7866], ["P", "2i", 0.4313, 0.25, 0.5727], ["P", "2i", 0.4404, 0.5874, 0.7238], ["O", "2i", 0.0304, 0.7621, 0.5367], ["O", "2i", 0.0543, 0.1888, 0.8026], ["O", "2i", 0.0807, 0.3336, 0.1146], ["O", "2i", 0.0853, 0.0851, 0.2765], ["O", "2i", 0.0873, 0.5315, 0.7535], ["O", "2i", 0.1396, 0.3661, 0.3707], ["O", "2i", 0.1818, 0.8566, 0.1426], ["O", "2i", 0.1864, 0.5963, 0.3162], ["O", "2i", 0.1985, 0.0301, 0.0016], ["O", "2i", 0.2078, 0.9095, 0.3948], ["O", "2i", 0.2376, 0.512, 0.9936], ["O", "2i", 0.2497, 0.2282, 0.5309], ["O", "2i", 0.2642, 0.7587, 0.9358], ["O", "2i", 0.2933, 0.9855, 0.6917], ["O", "2i", 0.3149, 0.64, 0.6314], ["O", "2i", 0.3669, 0.5258, 0.8207], ["O", "2i", 0.3907, 0.2357, 0.9045], ["O", "2i", 0.412, 0.3155, 0.1913], ["O", "2i", 0.4358, 0.9638, 0.1511], ["O", "2i", 0.4789, 0.4272, 0.6311], ["O", "2i", 0.4846, 0.1964, 0.7014], ["O", "2i", 0.4941, 0.1761, 0.461]], "relaxed_in": "r²SCAN+U (U = 2.5 eV on Fe)", "starting_structure": "a measured one from the Crystallography Open Database"}, "ground_state": {"method": "r²SCAN+U", "program": "dft", "energy_above_hull_meV_per_atom": 0, "magnetic_order": "ferrimagnetic", "kind_of_order_is_decided_in_this_method": false}, "notes_on_the_results": {"notes": ["By Löwdin's projections, O12's p orbital along the axis of Vzz holds 1.47 electrons, and the two across it 1.82 each on average; O13's p orbital along the axis of Vzz holds 1.47 electrons, and the two across it 1.82 each on average; O7's p orbital along the axis of Vzz holds 1.48 electrons, and the two across it 1.82 each on average. These counts move charge from anions to cations, so they compare only between sites with like neighbours, and to about 0.03 electron. In our tests such counts followed large changes of a gradient, but not always those of about 10%.", "The remaining notes are on the crystal's structure and ground state.", "The magnetic order is undecided, since the lowest states are too close to rank with confidence. Its opposed Fe moments are equal, as in an antiferromagnet, and it counts as ferrimagnetic only because no symmetry relates their sites.", "The electrons with a U may settle in several states, and this is the lowest that a search found in this cell."]}, "run_times": {"this_property": ["r²SCAN+U single point with electric field gradients (64 atoms, 48 k-points, spin-polarised): 2.1 min on 16 vCPUs (AMD EPYC).", "r²SCAN+U single point (64 atoms, 48 k-points, spin-polarised): 2.8 min on 16 vCPUs (AMD EPYC).", "Together these used 78 vCPU-minutes."]}}